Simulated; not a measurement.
{"formula": "FeCuSb", "space_group": "R3m", "property": "band gap", "method": {"name": "HSE06, without phonons or spin–orbit coupling", "program": "dft", "known_error": "In our tests HSE06 closed several narrow gaps, of up to 0.3 eV, and an optical one of 0.75 eV. A zero can also be false where the real crystal has a lower symmetry."}, "notes": ["The run keeps the crystal's symmetry, so it could miss a gap that needs orbitals or charges to order.", "The remaining notes are on the crystal's structure and ground state.", "r²SCAN puts the magnetic metals Cr, Fe and Co too low in energy beside many of their compounds, so one that has been made can seem unstable, most of all where that element is among its competing phases.", "r²SCAN can give a metal moments that are too large, or that the real one lacks, and can choose the wrong order."], "values": {"band_gap_eV": 0.0}, "structure": {"cell": {"a": 4.139, "c": 20.225}, "sites": [["Fe", "3a", 0, 0, 0], ["Fe", "3a", 0, 0, 0.3668], ["Cu", "3a", 0, 0, 0.4956], ["Cu", "3a", 0, 0, 0.6221], ["Sb", "3a", 0, 0, 0.2338], ["Sb", "3a", 0, 0, 0.7553]], "relaxed_in": "r²SCAN", "starting_structure": "a calculated one from the Alexandria database"}, "ground_state": {"method": "r²SCAN", "program": "dft", "energy_above_hull_meV_per_atom": 97, "band_gap_eV": 0.0, "band_gap_with_spin_orbit_eV": 0.0, "magnetic_order": "ferromagnetic"}, "notes_on_the_results": {"notes": ["Neither spin has a gap at the Fermi level in HSE06."]}, "run_times": {"this_property": ["HSE06 single point with band energies (6 atoms, 196 k-points, bands at 4 k-points, spin-polarised): 2.4 min on 16 vCPUs (Intel Xeon).", "HSE06 single point (6 atoms, 196 k-points, spin-polarised): 70 s on 16 vCPUs (Intel Xeon).", "Together these used 56 vCPU-minutes."]}}